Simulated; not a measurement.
{"formula": "NpHBr2", "space_group": "P6_3/mmc", "property": "band gap", "method": {"name": "HSE06, without phonons or spin–orbit coupling", "program": "dft", "known_error": "We have no test on such magnets, and in our tests on four magnetic dioxides of actinides HSE06 missed the measured gap by 0.3 eV on average."}, "notes": ["Whether the gap is direct is judged in the zone of the magnetic cell, which is twice as large as the crystal's primitive cell and folds its bands.", "Spin–orbit coupling, which is left out, splits a partly filled f shell, and may change this gap markedly.", "The remaining notes are on the crystal's structure and ground state.", "A partly filled 5f shell has several states in r²SCAN, and a calculation can end in one that is up to 0.1 eV per atom above the lowest, with another gap and another ranking of the magnetic orders.", "The ground state's moments on neptunium are the spins alone, without the orbital moments that spin–orbit coupling brings. The real moments on neptunium, and their order, may be quite different, or they may vanish.", "r²SCAN puts the filled 5f levels of neptunium too high and the empty ones too low, so the real gap may be much wider than r²SCAN's, as it was by 1.5 to 2 eV in our tests of three dioxides.", "r²SCAN+rVV10 can choose the wrong magnetic order, or give one to a crystal that really has none."], "caution": "Some of these results are doubtful; see the notes after them.", "values": {"band_gap_eV": 3.27, "gap_type": "direct", "least_direct_gap_eV": 3.27, "band_gap_with_spin_orbit_eV": null}, "structure": {"cell": {"a": 3.961, "c": 13.968}, "sites": [["Np", "2b", 0, 0, 0.25], ["H", "2c", "1/3", "2/3", 0.25], ["Br", "4f", "1/3", "2/3", 0.6109]], "relaxed_in": "r²SCAN+rVV10", "starting_structure": "a calculated one from the Open Quantum Materials Database"}, "ground_state": {"method": "r²SCAN+rVV10", "program": "dft", "energy_above_hull_meV_per_atom": 6, "band_gap_eV": 1.4, "band_gap_with_spin_orbit_eV": 1.17, "magnetic_order": "antiferromagnetic"}, "notes_on_the_results": {"notes": ["HSE06's state is the lower of two that were found with the d or f orbitals filled differently, by 22 meV per atom.", "HSE06 with spin–orbit coupling isn't set up here for magnets. The change that the coupling makes in r²SCAN+rVV10 would leave a gap of 3.04 eV, but what it does to this partly filled shell there needn't hold in HSE06.", "The remaining notes are on the crystal's structure and ground state.", "In its magnetic order, a distortion shifts atoms by up to 0.01 Å, which is averaged out in the structure that is given."]}, "run_times": {"this_property": ["HSE06 single point with band energies, 2 runs (16 atoms, 30 k-points, bands at 9 k-points, spin-polarised): 5.2 to 6.5 min each on 16 vCPUs (AMD EPYC).", "PBEsol+U single point, 2 runs (16 atoms, 8 k-points, spin-polarised): 7 to 18 s each on 4 vCPUs.", "PBEsol+U search for the lowest filling of the orbitals (16 atoms, 8 k-points, spin-polarised, light settings): 79 s on 4 vCPUs (AMD EPYC 9R45).", "Together these used 3.2 vCPU-hours."]}}